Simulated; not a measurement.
{"film": "Ir", "face": "Ir(100)", "precursor": "Ir(CH2CHCHCH2)Cp", "co_reactants": ["O3"], "abbreviations": {"CpH": "cyclopentadiene, C5H6", "Cp": "cyclopentadienyl, C5H5"}, "about": "A calculated cycle of thermal atomic layer deposition (ALD), in growth on one face of the film itself, so it says nothing of nucleation on another material. Its values are calculated, and use a measurement only where they say so. The precursor and the process may never have been tried, and volatility wasn't calculated. * marks an adsorbed species, (g) a gas and (s) a solid. Formulas show which atoms are joined, and no multiple bonds.", "caveat": "In rev-vdW-DF2's tests of this slab with Cl, CO and an adatom, a finer k-mesh than the energies' moved an energy of adsorption by up to 0.009 eV (0.5%), a wider cell (where the site was the same) by 0.02 eV (0.9%), and more held layers by 0.06 eV (3.3%), where the percentages are of those energies' mean size. This face is as it was cut. A real clean Ir(100) takes on a denser, nearly hexagonal top layer, which many adsorbates undo, and which wasn't calculated.", "series": ["Thermal ALD on Ir(100) with O3, in which the metal's precursor changes", "Thermal ALD on Ir(100) from Ir(CH2CHCHCH2)Cp, in which the co-reactant changes", "Thermal ALD from Ir(CH2CHCHCH2)Cp and O3, in which the film or its face changes"], "conditions": "Ir(CH2CHCHCH2)Cp at 10 Pa for 2 s, then O3 at 100 Pa for 10 s, each followed by 5 s in vacuum.", "method": {"slab": "The slab was cut from the crystal at rev-vdW-DF2's lattice (a = 3.859 Å), and is 7.7 Å thick, with its lowest 60% of atoms held. In rev-vdW-DF2 its surface energy is 22% above that of the lowest face that was tried, (111).", "dft": "Plane-wave PAW DFT in our DFT code. Each adsorbed fragment and each step was calculated alone on a slab about 11 to 14 Å wide. Learned potentials proposed poses and paths, and rev-vdW-DF2 gave the structures and the adsorbates' harmonic vibrations. r²SCAN+rVV10, optB88-vdW and RPBE are single points on those. optB88-vdW is close kin to rev-vdW-DF2, so their agreement shows little. RPBE has no dispersion, and can leave a molecule unbound on those structures, which acts as a false barrier to its landing, so its kinetics means little for bulky precursors.", "network": "The steps were listed by rule: the loss of each ligand, the scissions of small fragments, chosen transfers of H and of ligands, and the ways to volatile products. A step outside that list may be faster. A metal complex or silane that any of our cycles doses is taken only in the pose in which it lands, even where a step makes it on the face. Some have a form that is lower by 0.2 to about 2 eV, so such a step can be far too slow. A larger ligand breaks down only by the one or two routes that a rough search with the learned potential PET-MAD found easiest, and takes H in one order. That choice matters: for one Ru precursor, adding other cycles' carbon fragments cut the growth 7 to 600 times, and the precursor's own deposition thousands of times.", "rates": "Harmonic transition-state theory, on the adsorbates' own modes less a saddle's lowest, with those under 50 cm⁻¹ raised to that, and ideal gases with their full entropy. There's no tunnelling, and equivalent paths count once. Diffusion and a molecule's landing in its adsorbed state are assumed to have no barrier. An atom joins or leaves a solid, with no barrier, as a bare adatom. On a flat face a lone one usually lies well above the solid, so the last ligand may leave more easily at a real step or island. A metal atom can also do so with one of the face's O, as at a kink, and in a further run with one halogen. Either can give etching, which may or may not be real. Where DFT's layers of a compound film's own elements, or of Al or Zn, gather into islands, atoms also pass straight between those and the solids, which can speed etching as well as growth, though a step's values are a lone adatom's. Other atoms first have to leave theirs.", "simulation": "Our own mean-field rate equations, with 15 sites a nm² and nothing fitted to measurements, ran from the clean face for up to 100 cycles. Residues can go on building up for thousands, so even a growth that isn't marked as still changing may later fall, or stop. By-products never return, one with a metal, Si or B but no C or H leaves no faster than its vapour pressure in that functional allows (where it isn't also a reactant, and the calculated solids and 100 Pa of O2 can make it up; RPBE's is often many powers of ten above the others', and can give false etching), and the face keeps its structure. In a cycle, residues stay on top and block the face, and a solid that their chemical potentials favour is only noted. The precursor was also run by itself, on the steps that all its cycles on this face share, and once more with its metal's carbides, nitrides, oxides and phosphides free to grow and one atomic layer of the film within reach. Any carbon of its own can also become graphite, with no barrier, in a third such run, and in no other. In those three its own O, and its N except on a nitride, are crowded as its other fragments are. No other solid has a surface of its own, so the model can miss the growth of an oxide that ends a real window. The cycles ended sooner only where they repeated exactly, or were very slow to integrate. Any others are marked as still changing if their deposit varied by over 5% plus 0.005 atoms a nm² in the last 30, unless they swing. A swing's mean can depend on the time steps. Bare foreign adatoms that are under 1e-20 a site name no solid, unless the face also holds islands of them, or bare carbon chains.", "crowding": "A fragment's binding weakens as in DFT's layers of it, or of one with the same two or more atoms other than H, and steeply beyond the densest, which a small cell can make too sharp for a large ligand. Any other, and NH3, is raised by the layer's spreading pressure times its van der Waals footprint, and if it's volatile by at most its binding. Any attraction in DFT's layers is left out, unless single atoms gather into islands. A gas with a calculated vapour pressure counts as volatile above 1e-4 Pa, a sharp switch that can itself start or stop the growth. Only this cycle's own layers lend their curves, so another cycle on this face may crowd the same fragment differently. A molecule that may lie on top of the layer takes almost no room, so one that evaporates slowly can pile up past a layer. A metal complex's saddle is raised as its reactants are, and any other by the mean of its two sides. There are no hydrogen bonds between unlike species, so NH3 and H2O are hindered too much. In 5678 of our rev-vdW-DF2 calculations of a fragment or a saddle in a layer of another, made after this rule was chosen, the mean rise was 0.52 eV, and 0.80 eV by this rule, whose mean error was 0.50 eV (77% of the rises' mean size). 40% of those layers were of O, CO, Cl or F, and 75% on pure metals. A full layer can jam, since a step's products need their whole size in it, which can give a false lack of growth. Growth can be very sensitive to those sizes: making one residue 7% smaller cut one cycle's a hundredfold, and giving fragments that differ only in H their own sizes, in place of one, moved some onsets by over 200 K, in several functionals alike. The model also assumes that H crowds only H, that bare metal atoms crowd only each other, that a co-reactant's own O, N, halogen, Si, B, Al or Zn species crowd only each other (but for O beside a halide or oxide precursor), and that all the rest crowd each other. In DFT's layers those groups do crowd each other. The assumption stands in for a real layer's defects and for reactions on top of it, so the groups' amounts can add up to more than a real face holds. One further run has a single group. Where a layer was calculated in two cells, and its lone fragment binds more strongly in the wider one than in the narrower, that gain is left out, as is any smaller repulsion."}, "checks_against_measurements": ["This model missed our pass mark against published processes (70% of each outcome right, and temperatures within 50 K, better than guessing their median and 75% in order). So did an earlier version, whose cases guided its changes. It ran at its own doses, on flat faces, and is fitted to no case, but wasn't built blind to any. Growth counted, self-limited or not, at any temperature that the paper tried, unless one foreign solid stayed favoured. The figures are rev-vdW-DF2's. Its new cases are too few for a pass. Of 6 processes that grew the metal, it grew it in 3, but all of those are just old cases with one more dose. In 6 that grew an oxide or a nitride, it grew no metal, but nothing else either. For 7 precursors, its temperatures of decomposition were a mean 219 K from the published ones (42% of the absolute temperature; +162 K with its sign), or 120 K (23%; +40 K) if their carbon can become graphite, against 85 K for guessing their median. Many of the published ones are only upper bounds, and one is disputed. On the old cases, which are no test of the changes, it grew the metal in 19 of the 24 that did (RPBE in 4, and rev-vdW-DF2 in 2 if every adsorbate crowds every other), and wrongly in 3 of the 11 that didn't. It was off by 78 K (16%; +58 K) in 18 lowest reported temperatures of growth, against 47 K for guessing, and by 267 K (50%; +255 K) in 8 of decomposition, or 126 K (24%; +37 K) with graphite, against 86 K. Temperatures outside 50 to 650 °C count as those ends, and without graphite 9 of the 15 precursors didn't decompose below 650 °C. Most of the processes that grew the metal burn the ligands of Ru, Rh or Ir, and none confirms the model's growth from a chloride, or of a silicide or an aluminide.", "The model also missed our pass mark on published processes for Co, Cu, Ni, Pt, W and four nitrides, with no silicide or aluminide among them. They were listed beforehand, but the model was then changed after runs on closely related cycles, and a few weren't calculated. In rev-vdW-DF2 it grew the metal in 13 of 15 that did (7 if every adsorbate crowds every other, and 4 in RPBE), though two of those were only a Cu precursor's own decomposition. The count stayed at 13 until more of nitrogen's steps were added, which made it 14, but that came after these results had been seen, so the gain is no test. It grew the metal in just 2 of 12 more that had been set aside as poorer tests. It grew a conducting nitride in 2 of 10 that did, and only from 450 °C. Of 28 that gave an oxide, another nitride or nothing, it wrongly grew the conductor in 11 (4 with that crowding), and nothing in 14. With O₂ or O₃ as the only co-reactant, all 12 processes of Co, Cu, Ni and W really gave oxides, but it gave the metal in 7. It was off by a mean 122 K (23% of the absolute temperature; +89 K with its sign) in 11 lowest reported temperatures of growth, most of all on the nitrides, against 79 K for guessing their median. In 11 temperatures of decomposition, many only bounds and none on Cu or Ni, it was off by 264 K (51%; +264 K), or 135 K (26%; +84 K) with graphite, against 66 K. Those figures count as 650 °C the 2 that didn't grow below that, and the 7 that didn't decompose (1 with graphite).", "Against the tabulated enthalpies of 26 whole reactions of 12 precursors (halides, carbonyls and RuO₄), for each molecule of precursor, the mean absolute error was 1.57 eV (47% of the mean size) in rev-vdW-DF2, 1.59 (47%) in r²SCAN+rVV10, 1.94 (57%) in optB88-vdW and 1.76 (52%) in RPBE. Every one was too far uphill in every method, so the methods' spread doesn't show this error. VASP repeated three of them in all but RPBE, and was a further 0.05 to 0.36 eV uphill (2% to 13% of the error). In rev-vdW-DF2, 93 differences between them of over 0.3 eV (5.1 on average) were 15% off, and 95% had the right sign. So rev-vdW-DF2 missed our pass mark (0.5 eV and 15%). For 3 that burn two precursors' ligands, the mean absolute error was 5.53 eV (8.9% of the mean size) in rev-vdW-DF2, 4.46 (7.1%) in r²SCAN+rVV10, 5.67 (9.1%) in optB88-vdW and 4.88 (7.8%) in RPBE. So rev-vdW-DF2 missed our pass mark (the same).", "Against 15 barriers of small molecules on Ru, Rh, Ir and NiAl, derived from measurements (three are those of functionals that match molecular beams, one of them RPBE), the mean absolute error was 0.41 eV (46% of the mean size) in rev-vdW-DF2, 0.50 (55%) in r²SCAN+rVV10, 0.35 (39%) in optB88-vdW and 0.16 (18%) in RPBE. On average rev-vdW-DF2 put the 7 from the gas 0.56 eV (77%) too low, the 5 splittings on the surface 0.29 eV (31%) too low and the 3 recombinations 0.28 eV (22%) too high. In rev-vdW-DF2, 29 differences between them of over 0.2 eV (0.87 on average) were 58% off, and 86% had the right sign. So rev-vdW-DF2 missed our pass mark (0.2 eV and 25%, with differences under 50% off and 85% right in sign). RPBE met it. Trends between faces are barely tested. No measured case had a halogen, a precursor or a large ligand, or was on Mo or a silicide.", "Against 9 binding energies of H, O and small molecules on Ru, Rh and Ir, derived from measurements, the mean absolute error was 0.33 eV (29% of the mean size) in rev-vdW-DF2, 0.49 (43%) in r²SCAN+rVV10, 0.33 (29%) in optB88-vdW and 0.29 (25%) in RPBE. In rev-vdW-DF2, all of them were too strong. RPBE's error is mostly that of NH₃ and two alkanes, which it binds too weakly or not at all. In rev-vdW-DF2, 7 differences between them of over 0.2 eV (0.61 on average) were 25% off, and 100% had the right sign. So rev-vdW-DF2 missed our pass mark (0.2 eV and 25%, with differences under 50% off and 85% right in sign). Trends between faces are barely tested. No measured case had a halogen, a precursor or a large ligand, or was on Mo or a compound."], "this_network": {"fragments": 108, "steps": {"with a saddle": 179, "with no saddle on their lowest proposed path": 4, "with an estimated top": 7, "dropped, since a fragment of theirs falls apart by itself": 2, "left out for want of a value": 2}, "layers": 13, "left_out": ["Ir(CH2CHCHCH2)(Cp)* + O* → Ir(Cp)* + CH2CHCH(CH2)O*", "C2H5* → CH3* + CH2*"]}, "how_steps_are_given": "Each functional's list is the reaction energy and the barrier (electronic, in eV), and log10 of the rate constant per second at 200, 300 and 400 °C. All are for the bare face, and count from reactants that lie apart, so crowding changes them. A rate is the constant times each reactant's coverage, and a landing's is for one site at its dose's pressure. The bonds and the prefactor are rev-vdW-DF2's, and the prefactor goes with the electronic barrier at 300 °C. The lists of fastest steps rank only scissions, chosen transfers and desorption, and not additions or most other reverse steps, which may be faster.", "cycle": {"simulation": "rev-vdW-DF2's at 250 °C", "outcome": "self-limited growth", "its last cycle's balance for each Ir atom, to two figures, without traces but with side reactions, which an endless supply of gas can make huge": "Ir(CH2CHCHCH2)Cp(g) + 8e+06 O3(g) → Ir(s) + 8.4 CO2(g) + 0.61 CO(g) + 0.95 H2(g) + 1.2e+07 O2(g) + 4.5 H2O(g)", "route": "One closed route along that cycle's net flows, for one unit of Ir. Others run beside it, so its net reaction needn't be the balance.", "net": {"reaction": "Ir(CH2CHCHCH2)Cp(g) + 47/2 O3(g) → Ir(s) + 9 CO2(g) + 47/2 O2(g) + 11/2 H2O(g)", "electronic energy, and free energy at 200, 300 and 400 °C with each gas at 1 bar, in eV": {"rev-vdW-DF2": [-81.39, -90.25, -92.19, -94.09], "r²SCAN+rVV10": [-92.52, -101.37, -103.32, -105.21], "optB88-vdW": [-82.65, -91.5, -93.45, -95.34], "RPBE": [-84.31, -93.16, -95.11, -97.0]}, "agreement": "The functionals agree on the sign at 300 °C, where they differ by up to 11.13 eV, or 12% of its mean size.", "by_other_methods": {"about": "Enthalpy at 298 K, partly from measurement. The gases and the solid's free atoms are in each method, in Gaussians, with rev-vdW-DF2's vibrations. The atoms condense by their elements' measured enthalpies of sublimation (CRC Handbook, 2000), and a compound forms from its elements in rev-vdW-DF2. It has no spin–orbit coupling, whose lowering of a heavy atom would put deposition further downhill. No rate or simulation uses it. Against the tabulated enthalpies of 12 reductions of gaseous halides and oxides by H₂, the mean absolute error was 0.46 eV (20% of the mean size) in ωB97M-V, 0.55 (23%) in ωB97M(2) and 0.35 (15%) in CCSD(T). So ωB97M-V missed our pass mark (0.5 eV and 15%). On the 26 reactions by which the slabs' methods were checked, the mean absolute error was 0.72 eV (21% of the mean size) in ωB97M-V, 0.85 (25%) in ωB97M(2) and 0.32 (9.4%) in CCSD(T). On the 3 that burn ligands, the mean absolute error was 1.68 eV (2.7% of the mean size) in ωB97M-V, 1.68 (2.7%) in ωB97M(2) and 0.32 (2.1%) in CCSD(T) (on the 1 that gave a value). No scored case had Rh or Ir.", "enthalpy_at_25_°C_eV": {"CCSD(T)": -89.53, "ωB97M-V": -96.66, "ωB97M(2)": -95.18}}}, "doses": [{"dose": "Ir(CH2CHCHCH2)Cp", "sum": "Ir(CH2CHCHCH2)Cp(g) + 10 O* → Ir(s) + CHCCHC* + 3 CO2(g) + 4 H2O(g) + CHC*", "steps": [{"step": "Ir(CH2CHCHCH2)Cp(g) → Ir(CH2CHCHCH2)(Cp)*", "rev-vdW-DF2": [-1.49, 0.0, 3.7, 3.6, 3.6], "r²SCAN+rVV10": [-1.89, 0.0, 3.7, 3.6, 3.6], "optB88-vdW": [-1.43, 0.0, 3.7, 3.6, 3.6], "RPBE": [0.16, 0.16, -2.3, -1.9, -1.6]}, {"step": "Ir(CH2CHCHCH2)(Cp)* + O* → Ir(cyclo[CCHCHCHCH])(CH2CHCHCH2)* + OH*", "rev-vdW-DF2": [-4.28, 0.15, 12.0, 12.0, 12.1], "r²SCAN+rVV10": [-4.62, 0.14, 12.1, 12.1, 12.1], "optB88-vdW": [-4.16, 0.17, 11.8, 11.9, 11.9], "RPBE": [-3.4, 0.36, 9.7, 10.1, 10.5], "bonds_at_the_saddle": "C–H 1.36 Å, H–O 1.45 Å", "log10_prefactor": 13.3}, {"step": "Ir(cyclo[CCHCHCHCH])(CH2CHCHCH2)* → Ir(CH2CHCHCH2)* + cyclo[CCHCHCHCH]*", "rev-vdW-DF2": [0.39, 0.73, 5.3, 6.5, 7.5], "r²SCAN+rVV10": [0.4, 0.78, 4.7, 6.1, 7.1], "optB88-vdW": [0.34, 0.72, 5.4, 6.7, 7.6], "RPBE": [0.31, 0.85, 4.0, 5.5, 6.6], "bonds_at_the_saddle": "Ir–C 2.86 Å", "log10_prefactor": 13.0}, {"step": "Ir(CH2CHCHCH2)* → Ir(CH2CHCHCH)* + H*", "rev-vdW-DF2": [-0.11, 0.45, 9.5, 10.1, 10.5], "r²SCAN+rVV10": [-0.2, 0.38, 10.3, 10.8, 11.1], "optB88-vdW": [-0.02, 0.54, 8.6, 9.3, 9.9], "RPBE": [0.03, 0.65, 7.4, 8.4, 9.1], "bonds_at_the_saddle": "C–H 1.49 Å", "log10_prefactor": 14.1}, {"step": "cyclo[CCHCHCHCH]* → cyclo[CCCHCHCH]* + H*", "rev-vdW-DF2": [-0.08, 0.54, 8.5, 9.3, 9.9], "r²SCAN+rVV10": [-0.18, 0.5, 8.9, 9.7, 10.2], "optB88-vdW": [-0.03, 0.6, 7.8, 8.8, 9.4], "RPBE": [-0.08, 0.54, 8.4, 9.3, 9.9], "bonds_at_the_saddle": "C–H 1.51 Å", "log10_prefactor": 14.1}, {"step": "Ir(CH2CHCHCH)* → Ir* + CH2CHCHCH*", "rev-vdW-DF2": [-0.21, 0.71, 5.4, 6.8, 7.7], "r²SCAN+rVV10": [-0.21, 0.74, 5.1, 6.5, 7.5], "optB88-vdW": [-0.25, 0.69, 5.7, 7.0, 7.9], "RPBE": [-0.1, 0.86, 3.9, 5.5, 6.6], "bonds_at_the_saddle": "Ir–C 2.57 Å", "log10_prefactor": 13.1}, {"step": "cyclo[CCCHCHCH]* → CCHCHCHC*", "rev-vdW-DF2": [-0.36, 0.94, 4.6, 6.3, 7.5], "r²SCAN+rVV10": [-0.5, 1.04, 3.5, 5.4, 6.8], "optB88-vdW": [0.83, 5.8, 7.3, 8.3], "RPBE": [-0.27, 0.72, 6.9, 8.2, 9.1], "bonds_at_the_saddle": "C–C 2.06 Å", "log10_prefactor": 14.5}, {"step": "CH2CHCHCH* → CH2CHCCH* + H*", "rev-vdW-DF2": [-0.34, 0.36, 10.6, 11.0, 11.3], "r²SCAN+rVV10": [-0.43, 10.9, 11.3, 11.6], "optB88-vdW": [-0.25, 0.46, 9.5, 10.2, 10.6], "RPBE": [-0.26, 0.43, 9.9, 10.4, 10.8], "bonds_at_the_saddle": "C–H 1.41 Å", "log10_prefactor": 14.2}, {"step": "CH2CHCCH* → CHCHCCH* + H*", "rev-vdW-DF2": [-0.31, 0.3, 11.1, 11.4, 11.7], "r²SCAN+rVV10": [-0.42, 11.6, 11.9, 12.1], "optB88-vdW": [-0.23, 0.38, 10.2, 10.7, 11.1], "RPBE": [-0.21, 0.38, 10.1, 10.7, 11.0], "bonds_at_the_saddle": "C–H 1.54 Å", "log10_prefactor": 14.0}, {"step": "CHCHCCH* → CHCCHC* + H*", "rev-vdW-DF2": [0.17, 0.84, 5.4, 6.8, 7.7], "r²SCAN+rVV10": [0.09, 0.83, 5.6, 6.9, 7.9], "optB88-vdW": [0.9, 4.7, 6.2, 7.3], "RPBE": [0.21, 0.87, 5.0, 6.5, 7.5], "bonds_at_the_saddle": "C–H 1.49 Å", "log10_prefactor": 14.2}, {"step": "Ir* → Ir(s)", "reaction_energy_eV": {"rev-vdW-DF2": -0.85, "r²SCAN+rVV10": -0.91, "optB88-vdW": -0.74, "RPBE": -0.7}}, {"step": "CCHCHCHC* + O* → CCHCHCHCO*", "rev-vdW-DF2": [0.07, 0.72, 5.4, 6.8, 7.7], "r²SCAN+rVV10": [0.91, 3.5, 5.2, 6.4], "optB88-vdW": [0.09, 0.67, 6.0, 7.3, 8.1], "RPBE": [-0.14, 0.57, 7.1, 8.1, 8.9], "bonds_at_the_saddle": "C–O 1.99 Å", "log10_prefactor": 13.1}, {"step": "CCHCHCHCO* → CHCHCHC* + CO*", "rev-vdW-DF2": [-1.02, 0.25, 10.4, 10.9, 11.2], "r²SCAN+rVV10": [-1.19, 0.16, 11.4, 11.7, 11.9], "optB88-vdW": [-1.02, 0.27, 10.2, 10.7, 11.1], "RPBE": [-1.16, 0.19, 11.0, 11.3, 11.6], "bonds_at_the_saddle": "C–C 1.71 Å", "log10_prefactor": 13.1}, {"step": "CHCHCHC* → CCHCHC* + H*", "rev-vdW-DF2": [-0.2, 0.56, 8.5, 9.4, 10.0], "r²SCAN+rVV10": [0.51, 9.0, 9.8, 10.4], "optB88-vdW": [-0.15, 0.61, 8.0, 8.9, 9.6], "RPBE": [-0.16, 0.59, 8.1, 9.1, 9.7], "bonds_at_the_saddle": "C–H 1.42 Å", "log10_prefactor": 14.3}, {"step": "CCHCHC* + O* → CCHCHCO*", "rev-vdW-DF2": [-0.09, 1.01, 1.8, 3.6, 4.9], "r²SCAN+rVV10": [0.03, 1.08, 1.0, 3.0, 4.4], "optB88-vdW": [-0.21, 0.92, 2.7, 4.4, 5.6], "RPBE": [-0.31, 1.05, 1.4, 3.3, 4.7], "bonds_at_the_saddle": "C–O 2.13 Å", "log10_prefactor": 12.5}, {"step": "CCHCHCO* → CHCHC* + CO*", "rev-vdW-DF2": [-0.69, 0.79, 5.3, 6.8, 7.8], "r²SCAN+rVV10": [-0.83, 0.75, 5.7, 7.1, 8.0], "optB88-vdW": [-0.7, 0.82, 5.0, 6.5, 7.5], "RPBE": [-0.8, 0.77, 5.5, 6.9, 7.9], "bonds_at_the_saddle": "C–C 1.65 Å", "log10_prefactor": 13.7}, {"step": "CHCHC* + O* → CHCHCO*", "rev-vdW-DF2": [-0.12, 0.76, 4.9, 6.2, 7.2], "r²SCAN+rVV10": [-0.05, 0.88, 3.6, 5.2, 6.3], "optB88-vdW": [-0.09, 0.78, 4.6, 6.0, 7.0], "RPBE": [-0.29, 0.82, 4.2, 5.7, 6.8], "bonds_at_the_saddle": "C–O 2.00 Å", "log10_prefactor": 12.9}, {"step": "CHCHCO* → C2H2* + CO*", "rev-vdW-DF2": [-1.49, 0.05, 12.3, 12.4, 12.5], "r²SCAN+rVV10": [-1.59, 0.04, 12.5, 12.6, 12.6], "optB88-vdW": [-1.53, 0.07, 12.2, 12.3, 12.3], "RPBE": [-1.63, 0.05, 12.3, 12.4, 12.5], "bonds_at_the_saddle": "C–C 1.70 Å", "log10_prefactor": 12.9}, {"step": "C2H2* → CHC* + H*", "rev-vdW-DF2": [0.21, 0.94, 4.5, 6.1, 7.2], "r²SCAN+rVV10": [0.11, 0.92, 4.7, 6.2, 7.3], "optB88-vdW": [0.27, 1.0, 3.9, 5.6, 6.8], "RPBE": [0.26, 0.98, 4.1, 5.7, 6.9], "bonds_at_the_saddle": "C–H 1.47 Å", "log10_prefactor": 14.3}, {"step": "CO* + O* → CO2*", "times": "3", "rev-vdW-DF2": [0.86, 0.95, 2.3, 4.0, 5.2], "r²SCAN+rVV10": [0.84, 1.04, 1.4, 3.3, 4.6], "optB88-vdW": [0.95, 1.0, 1.4, 3.2, 4.5], "RPBE": [1.14, 1.14, -0.6, 1.6, 3.1], "bonds_at_the_saddle": "C–O 1.71 Å", "log10_prefactor": 12.4}, {"step": "CO2* → CO2(g)", "times": "3", "rev-vdW-DF2": [0.3, 0.3, 13.0, 13.1, 13.1], "r²SCAN+rVV10": [0.59, 0.59, 10.5, 11.6, 12.3], "optB88-vdW": [13.0, 13.1, 13.1], "RPBE": [-0.64, 0.0, 13.0, 13.1, 13.1], "log10_prefactor": 15.7}, {"step": "2 OH* → H2O* + O*", "times": "4", "rev-vdW-DF2": [0.47, 0.47, 9.8, 10.8, 11.4], "r²SCAN+rVV10": [0.59, 0.59, 8.5, 9.7, 10.6], "optB88-vdW": [0.47, 0.47, 9.8, 10.8, 11.3], "RPBE": [0.35, 0.35, 10.9, 11.2, 11.5], "bonds_at_the_saddle": "O–H 1.22 Å, H–O 1.22 Å", "log10_prefactor": 14.9}, {"step": "H2O* → H2O(g)", "times": "4", "rev-vdW-DF2": [0.56, 0.56, 9.5, 10.3, 10.9], "r²SCAN+rVV10": [0.72, 0.72, 7.8, 9.0, 9.7], "optB88-vdW": [0.56, 0.56, 9.5, 10.3, 10.9], "RPBE": [0.14, 0.14, 13.0, 13.1, 13.1], "log10_prefactor": 15.3}, {"step": "H* + O* → OH*", "times": "7", "rev-vdW-DF2": [-0.02, 0.82, 5.0, 6.5, 7.5], "r²SCAN+rVV10": [-0.02, 0.93, 3.8, 5.5, 6.7], "optB88-vdW": [-0.04, 0.86, 4.6, 6.1, 7.2], "RPBE": [-0.07, 0.84, 4.8, 6.2, 7.3], "bonds_at_the_saddle": "O–H 1.40 Å", "log10_prefactor": 13.6}]}, {"dose": "O3", "sum": "CHCCHC* + 47/2 O3(g) + CHC* → 6 CO2(g) + 47/2 O2(g) + 3/2 H2O(g) + 10 O*", "steps": [{"step": "CHCCHC* → 2 CHC*", "rev-vdW-DF2": [-0.23, 1.36, -0.3, 2.1, 3.9], "r²SCAN+rVV10": [1.38, -0.5, 1.9, 3.7], "optB88-vdW": [-0.22, 1.4, -0.8, 1.7, 3.5], "RPBE": [-0.25, 1.36, -0.3, 2.1, 3.9], "bonds_at_the_saddle": "C–C 1.84 Å", "log10_prefactor": 14.1}, {"step": "O3(g) → O2* + O*", "times": "47/2", "note": "No minimum was found for O3*, whose pieces stand for it.", "rev-vdW-DF2": [-5.43, 0.0, 5.1, 5.0, 5.0], "r²SCAN+rVV10": [-5.93, 0.0, 5.1, 5.0, 5.0], "optB88-vdW": [-5.52, 0.0, 5.1, 5.0, 5.0], "RPBE": [-4.49, 0.0, 5.1, 5.0, 5.0]}, {"step": "O2* → O2(g)", "times": "47/2", "rev-vdW-DF2": [2.0, 2.0, -4.0, -0.4, 2.1], "r²SCAN+rVV10": [1.94, 1.94, -3.5, 0.0, 2.5], "optB88-vdW": [2.02, 2.02, -4.3, -0.6, 1.9], "RPBE": [1.32, 1.32, 3.2, 5.5, 7.1], "log10_prefactor": 17.1}, {"step": "CHC* + O* → CHCO*", "times": "3", "rev-vdW-DF2": [0.01, 1.58, -3.9, -1.0, 1.1], "r²SCAN+rVV10": [0.12, 1.69, -5.1, -1.9, 0.3], "optB88-vdW": [-0.01, 1.53, -3.4, -0.5, 1.5], "RPBE": [-0.21, 1.57, -3.9, -0.9, 1.1], "bonds_at_the_saddle": "C–O 1.89 Å", "log10_prefactor": 12.9}, {"step": "CHCO* + O* → CHC(O)O*", "times": "3", "note": "Its lowest proposed path had no saddle. Any further barrier is the height of a pose on that path over the lowest one.", "rev-vdW-DF2": [-0.08, 0.49, 8.3, 9.3, 10.1], "r²SCAN+rVV10": [-0.13, 0.49, 8.3, 9.3, 10.1], "optB88-vdW": [-0.1, 0.43, 8.9, 9.8, 10.5], "RPBE": [-0.11, 0.45, 8.7, 9.7, 10.4], "log10_prefactor": 13.6}, {"step": "CHC(O)O* + O* → CC(O)O* + OH*", "times": "3", "rev-vdW-DF2": [0.2, 0.73, 6.4, 7.6, 8.4], "r²SCAN+rVV10": [0.21, 0.77, 6.0, 7.2, 8.0], "optB88-vdW": [0.29, 0.79, 5.8, 7.0, 7.9], "RPBE": [0.06, 0.81, 5.5, 6.8, 7.7], "bonds_at_the_saddle": "C–H 1.38 Å, H–O 1.26 Å", "log10_prefactor": 14.0}, {"step": "CC(O)O* → CO2* + C*", "times": "3", "rev-vdW-DF2": [-0.49, 0.61, 7.7, 8.8, 9.6], "r²SCAN+rVV10": [-0.72, 0.63, 7.5, 8.6, 9.4], "optB88-vdW": [-0.42, 0.59, 7.9, 8.9, 9.7], "RPBE": [-0.15, 0.55, 8.3, 9.3, 10.0], "bonds_at_the_saddle": "C–C 2.05 Å", "log10_prefactor": 14.1}, {"step": "2 OH* → H2O* + O*", "times": "3/2", "values": "as above"}, {"step": "H2O* → H2O(g)", "times": "3/2", "values": "as above"}, {"step": "C* + O* → CO*", "times": "3", "rev-vdW-DF2": [-0.7, 1.42, -2.4, 0.2, 2.1], "r²SCAN+rVV10": [-0.64, 1.54, -3.7, -0.9, 1.2], "optB88-vdW": [-0.81, 1.34, -1.6, 0.9, 2.7], "RPBE": [-1.04, 1.44, -2.6, 0.1, 2.0], "bonds_at_the_saddle": "C–O 2.00 Å", "log10_prefactor": 12.7}, {"step": "CO* + O* → CO2*", "times": "3", "values": "as above"}, {"step": "CO2* → CO2(g)", "times": "6", "values": "as above"}]}]}, "competing_reactions": {"fastest_steps_of_each_reactant_and_ligand": {"Ir(CH2CHCHCH2)(Cp)*": [{"step": "Ir(CH2CHCHCH2)(Cp)* + O* → Ir(cyclo[CCHCHCHCH])(CH2CHCHCH2)* + OH*", "values": "as above"}, {"step": "Ir(CH2CHCHCH2)(Cp)* → Ir(CH2CHCHCH2)* + (Cp)*", "note": "Its lowest proposed path had no saddle. Any further barrier is the height of a pose on that path over the lowest one.", "rev-vdW-DF2": [-4.43, 10.4, 10.9, 11.3], "r²SCAN+rVV10": [-4.71, 0.27, 10.1, 10.6, 11.0], "optB88-vdW": [-4.39, 10.4, 10.9, 11.3], "RPBE": [-3.63, 10.4, 10.9, 11.2], "log10_prefactor": 13.0}, {"step": "Ir(CH2CHCHCH2)(Cp)* + O* → Ir(CH2CHCHCH2)* + cyclo[CH(O)CHCHCHCH]*", "note": "Its top isn't a converged saddle, but is held where a learned potential's was.", "rev-vdW-DF2": [-3.67, 9.0, 9.5, 9.9], "r²SCAN+rVV10": [-3.96, 9.1, 9.6, 10.0], "optB88-vdW": [-3.62, 9.0, 9.5, 9.9], "RPBE": [-2.83, 0.36, 8.6, 9.2, 9.7], "log10_prefactor": 12.4}, {"step": "Ir(CH2CHCHCH2)(Cp)* → Ir(CH2CHCHCH2)Cp(g)", "rev-vdW-DF2": [1.49, 1.49, 1.4, 4.1, 6.0], "r²SCAN+rVV10": [1.89, 1.89, -2.8, 0.7, 3.1], "optB88-vdW": [1.43, 1.43, 2.1, 4.7, 6.5], "RPBE": [-0.16, 0.0, 13.0, 13.1, 13.1], "log10_prefactor": 17.2}], "CH2CHCHCH2*": [{"step": "CH2CHCHCH2* → CH2CHCHCH* + H*", "rev-vdW-DF2": [-0.3, 0.37, 9.9, 10.4, 10.7], "r²SCAN+rVV10": [-0.4, 10.4, 10.8, 11.1], "optB88-vdW": [-0.2, 0.48, 8.8, 9.5, 10.0], "RPBE": [-0.17, 0.49, 8.6, 9.3, 9.8], "bonds_at_the_saddle": "C–H 1.49 Å", "log10_prefactor": 13.7}, {"step": "CH2CHCHCH2* + O* → CH2CHCHCH* + OH*", "rev-vdW-DF2": [0.95, 4.3, 5.7, 6.7], "r²SCAN+rVV10": [-0.42, 0.91, 4.7, 6.0, 7.0], "optB88-vdW": [1.1, 2.7, 4.4, 5.6], "RPBE": [1.12, 2.5, 4.2, 5.4], "bonds_at_the_saddle": "C–H 1.47 Å, H–O 1.14 Å", "log10_prefactor": 14.0}, {"step": "CH2CHCHCH2* → CH2CHCHCH2(g)", "rev-vdW-DF2": [3.05, 3.05, -13.5, -8.0, -4.1], "r²SCAN+rVV10": [3.48, 3.48, -18.0, -11.7, -7.3], "optB88-vdW": [2.94, 2.94, -12.3, -7.0, -3.2], "RPBE": [1.73, 1.73, 0.6, 3.6, 5.8], "log10_prefactor": 18.9}], "(Cp)*": [{"step": "(Cp)* → CHCHCHCHCH*", "rev-vdW-DF2": [0.34, 0.94, 3.0, 4.7, 5.9], "r²SCAN+rVV10": [0.29, 0.91, 3.4, 5.0, 6.2], "optB88-vdW": [0.36, 0.99, 2.5, 4.3, 5.6], "RPBE": [0.38, 0.98, 2.6, 4.4, 5.6], "bonds_at_the_saddle": "C–C 1.98 Å", "log10_prefactor": 13.0}, {"step": "(Cp)* + O* → cyclo[CCHCHCHCH]* + OH*", "rev-vdW-DF2": [0.54, 1.08, 1.6, 3.5, 4.8], "r²SCAN+rVV10": [0.5, 1.09, 1.6, 3.5, 4.8], "optB88-vdW": [0.56, 1.14, 1.0, 3.0, 4.4], "RPBE": [0.55, 1.15, 0.9, 2.9, 4.3], "bonds_at_the_saddle": "C–H 1.71 Å, H–O 1.05 Å", "log10_prefactor": 13.0}, {"step": "(Cp)* → cyclo[CCHCHCHCH]* + H*", "rev-vdW-DF2": [0.57, 1.29, 1.0, 3.2, 4.8], "r²SCAN+rVV10": [0.51, 1.31, 0.8, 3.0, 4.6], "optB88-vdW": [0.6, 1.32, 0.7, 2.9, 4.5], "RPBE": [0.62, 1.33, 0.7, 2.9, 4.5], "bonds_at_the_saddle": "C–H 1.62 Å", "log10_prefactor": 14.6}]}, "the_precursor_alone": {"about": "One dose and purge of the precursor on the clean face at 400 °C, in rev-vdW-DF2's simulation.", "gases_given_off_less_taken_up_per_nm2": {"H2(g)": 5.2, "Ir(CH2CHCHCH2)Cp(g)": -1.7, "C2H2(g)": 0.22}, "left_on_each_nm2": {"CHCHCCHC*": 2.2, "C*": 1.4, "CHC*": 0.48, "C2*": 0.3, "CCHCHCHC*": 0.087, "CHCCHC*": 0.057}, "doubt": "For its gases to leave at 400 °C, the model's crowding has to weaken their binding: C2H2's by at least 1.2 eV. On a real face they may stay, or react in another way.", "one_of_its_routes": "Ir(CH2CHCHCH2)Cp(g) → Ir(s) + CHCHCCHC* + 3 H2(g) + 2 CHC*", "steps": [{"step": "Ir(CH2CHCHCH2)Cp(g) → Ir(CH2CHCHCH2)(Cp)*", "values": "as above"}, {"step": "Ir(CH2CHCHCH2)(Cp)* → Ir(CH2CHCHCH2)* + (Cp)*", "values": "as above"}, {"step": "(Cp)* → CHCHCHCHCH*", "values": "as above"}, {"step": "Ir(CH2CHCHCH2)* → Ir(CH2CHCHCH)* + H*", "values": "as above"}, {"step": "Ir(CH2CHCHCH)* → Ir* + CH2CHCHCH*", "values": "as above"}, {"step": "CHCHCHCHCH* → CHCHCCHCH* + H*", "note": "Its lowest proposed path had no saddle. Any further barrier is the height of a pose on that path over the lowest one.", "rev-vdW-DF2": [-0.85, 0.0, 13.0, 13.1, 13.1], "r²SCAN+rVV10": [-1.06, 0.0, 13.0, 13.1, 13.1], "optB88-vdW": [-0.8, 0.0, 13.0, 13.1, 13.1], "RPBE": [-0.77, 0.0, 13.0, 13.1, 13.1], "log10_prefactor": 13.1}, {"step": "CHCHCCHCH* → CHCHCCHC* + H*", "rev-vdW-DF2": [0.44, 1.2, 1.8, 3.9, 5.3], "r²SCAN+rVV10": [0.37, 1.21, 1.7, 3.8, 5.2], "optB88-vdW": [0.48, 1.25, 1.3, 3.4, 4.9], "RPBE": [0.5, 1.24, 1.3, 3.4, 4.9], "bonds_at_the_saddle": "C–H 1.46 Å", "log10_prefactor": 14.4}, {"step": "CH2CHCHCH* → CH2CHCCH* + H*", "values": "as above"}, {"step": "CH2CHCCH* → CHCHCCH* + H*", "values": "as above"}, {"step": "CHCHCCH* → CHCCHC* + H*", "values": "as above"}, {"step": "CHCCHC* → 2 CHC*", "values": "as above"}, {"step": "2 H* → H2*, with no saddle by assumption", "times": "3", "note": "Many starts of H2* fell apart as they relaxed on the learned potential PET-MAD, so the simulation lets it split and rejoin with no saddle, beside any path that has one. DFT didn't test that.", "reaction_energy_eV": {"rev-vdW-DF2": 1.24, "r²SCAN+rVV10": 1.51, "optB88-vdW": 1.13, "RPBE": 1.04}}, {"step": "H2* → H2(g)", "times": "3", "rev-vdW-DF2": [0.05, 0.05, 11.7, 11.6, 11.6], "r²SCAN+rVV10": [0.07, 0.07, 11.5, 11.5, 11.4], "optB88-vdW": [0.06, 0.06, 11.5, 11.5, 11.5], "RPBE": [-0.03, 0.0, 12.6, 12.3, 12.2], "log10_prefactor": 12.1}, {"step": "Ir* → Ir(s)", "values": "as above"}]}, "by_thermodynamics": {"about": "Each reactant's most favourable overall reaction by itself or with the film, whatever its rate, among the calculated solids and this network's gases, by rev-vdW-DF2's free energy at 300 °C.", "Ir(CH2CHCHCH2)Cp": {"reaction": "Ir(CH2CHCHCH2)Cp(g) → Ir(s) + 25/4 C(s) + 11/4 CH4(g)", "electronic energy, and free energy at 200, 300 and 400 °C with each gas at 1 bar, in eV": {"rev-vdW-DF2": [-5.25, -6.23, -6.42, -6.59], "r²SCAN+rVV10": [-5.4, -6.39, -6.57, -6.75], "optB88-vdW": [-5.38, -6.36, -6.55, -6.72], "RPBE": [-4.21, -5.2, -5.38, -5.56]}, "agreement": "The functionals agree on the sign at 300 °C, where they differ by up to 1.19 eV, or 19% of its mean size."}, "O3": {"reaction": "3/2 Ir(s) + O3(g) → 3/2 IrO2(s)", "electronic energy, and free energy at 200, 300 and 400 °C with each gas at 1 bar, in eV": {"rev-vdW-DF2": [-5.52, -4.38, -4.16, -3.93], "r²SCAN+rVV10": [-6.27, -5.12, -4.9, -4.68], "optB88-vdW": [-5.96, -4.81, -4.59, -4.37], "RPBE": [-4.19, -3.04, -2.82, -2.6]}, "agreement": "The functionals agree on the sign at 300 °C, where they differ by up to 2.08 eV, or 51% of its mean size."}}, "decomposition_in_the_gas": {"method": "Single points in Gaussian bases in our DFT code, on PBE0-D3(BJ) structures, for the single steps that a search with the learned potential OrbMol-v2 found likeliest. Saddles have transition-state theory's rates, and bonds that break without one a ceiling, from rejoining at every collision. The rates are for 10 Pa of the vapour in 100 Pa of N2, and are forward ones alone, so less is lost where the products rejoin. Surfaces, chains and routes of several steps aren't counted, and can be far faster. Against 5 measured rates of silanes' and aluminium alkyls' eliminations at high pressure, the rates were off by a mean factor of 18.1 in ωB97M-V, 19.8 in PBE0-D3(BJ) and 86.0 in r²SCAN-D4. As free-energy barriers, in ωB97M-V, 8 differences between them of over 0.2 eV (0.68 on average) were 29% off, and 100% had the right sign. So ωB97M-V missed our pass mark (tenfold, with differences under 50% off and 85% right in sign). No transition metal's rate was checked, nor the slowing at low pressure. These rates aren't in the simulation.", "Ir(CH2CHCHCH2)Cp": {"fastest_at_400_°C": "Ir(CH2CHCHCH2)Cp → IrCp + CH2CHCHCH2", "log10 of a ceiling on the calculated channels' forward rate per second at 200, 300 and 400 °C": {"ωB97M-V": [-28.4, -20.1, -14.1], "PBE0-D3(BJ)": [-26.9, -19.2, -13.7], "r²SCAN-D4": [-26.0, -18.4, -13.0], "ωB97M(2)": [-28.5, -20.4, -14.8], "CCSD(T)": [-28.2, -20.2, -14.5]}}, "O3": {"fastest_at_400_°C": "O3 → O2 + O", "log10 of a ceiling on the calculated channels' forward rate per second at 200, 300 and 400 °C": {"ωB97M-V": [0.5, 1.8, 2.7], "PBE0-D3(BJ)": [0.5, 1.8, 2.7], "r²SCAN-D4": [-1.4, 0.2, 1.4], "ωB97M(2)": [0.3, 1.6, 2.5], "CCSD(T)": [-1.6, 0.1, 1.3]}}}}, "simulated_growth": {"about": "Simulated every 25 °C. Growth is the metal's atoms a nm² in the last cycle, and counts from 0.15. It's unlimited, as in chemical vapour deposition, if it's over 30 or if a dose of the precursor by itself still deposits over a quarter as much after 200 to 1,900 s of it, on the shared steps, which lack any traps or routes that this cycle's add. That deposit may then still be changing, by tenfold or more. What one reactant deposits otherwise is named at about that share, and etching is a net loss of the metal. Such rates assume an endless supply of gas. Self-limited growth needn't be saturated, since the cycle may clear the residues that stop a reactant by itself. A window is where growth is self-limited, the metal's share of the deposit is within 9 at.% of the film's, the precursor doesn't go on depositing with its residues, and no foreign solid is named. One is named only if it's favoured at the end of every dose (in unlimited growth, of the precursor's), among the elements and the incomplete set of compounds, nearly all binary, that were calculated. The face also has to hold over one atom a nm² of each of its foreign elements, even if only in whole ligands, so a solid may be favoured within a window too. Of several, the one that gains most for each of its atoms is named, though another may be more stable. Where the cycles swing, and no solid passes that test in all of them, one that passes it in over half of them is named. Wherever growth passed those tests as self-limited, up to five cycles were also run with the precursor's dose 100 times as long, and likewise with that of any co-reactant with Al or Zn. The precursor's part of a deposit is its metal, and that co-reactant's is all the rest. Unless that part was then under 4.5 atoms a nm², or under 7.5 times the usual growth, whole runs followed with the dose 10 and 100 times as long, and one that swings gives its mean. A rise from one length to the next is steep if each usual dose's length adds over 0.15 atoms a nm², and over a quarter of the usual growth. Growth doesn't count as self-limited where that part passes 45 atoms a nm² (80 for the precursor on a metal, with a co-reactant of Si or B, or with one of Al or Zn where the precursor alone deposits under 0.15) with or after a steep rise, even if it then levels off. Where the hundredfold dose gave under 45, but over 13.5 and over 22.5 times the usual growth, a dose 1,000 times as long was run too, which counts only if its own rise is steep. All those runs start from the clean face, which a longer dose can poison sooner, so a rise can be missed. The amounts are given up to 400 °C, and not for the further runs. All four functionals put every checked deposition from a halide, a carbonyl or RuO4 too far uphill, by about half of its enthalpy's mean size, so a lack of growth, or etching, may be false even where they agree.", "doubt": "Its outcome depends on steps whose tops weren't found. The precursor's carbon has no sink in the model's main runs, so any that stays shuts the face, and limits the growth by assumption. A lack of deposition by the precursor alone, or a window's upper end, is therefore no sign that it's stable. In the other limit, if its carbon can also become graphite with no barrier, which may be too easy, the precursor alone first goes on depositing at 225 °C in rev-vdW-DF2. Only bare C atoms and chains become graphite, so any other fragments can jam the face, and delay that by over 100 K. IrO2 or IrO3 leaves as fast as its vapour pressure in the model allows at 325 to 650 °C in rev-vdW-DF2; 500 to 650 °C in r²SCAN+rVV10; 350 to 650 °C in optB88-vdW. That rate is an upper bound, and the pressure can be several powers of ten off, so any etching, onset or end of growth there is unsure. At 50 °C in optB88-vdW the cycles don't settle, but swing, and their mean is given. Such swings need the model's uniform layer, and may not be real. Up to 400 °C the film is etched as IrO3 in only some functionals (400 °C in rev-vdW-DF2; 50 to 400 °C in RPBE), so that may be their error. At 50 °C that gas's vapour pressure is about 1e-21 Pa in rev-vdW-DF2, 1e-30 Pa in r²SCAN+rVV10, 1e-22 Pa in optB88-vdW and 1e2 Pa in RPBE.", "rev-vdW-DF2": {"outcomes": {"50 °C": "self-limited growth", "75 to 100 °C": "self-limited growth, with solid IrO2 favoured", "125 to 375 °C": "self-limited growth", "400 to 650 °C": "etching"}, "°C": [100, 150, 200, 250, 300, 350, 400], "Ir in a cycle": [1.5, 1.6, 2.1, 2.1, 2.0, 1.6, -4.8], "Ir from the precursor alone, with no sink for its carbon": [0, 0, 0, 0, 0, 0, 0], "Ir from the precursor alone, if its residues can form solids, and its carbon graphite, with no barrier": [0, 0, 0.01, 0, 21, 370], "C left in broken ligands by its first dose": [15, 15, 15, 15, 15, 15, 14]}, "r²SCAN+rVV10": {"outcomes": {"50 °C": "no growth of Ir, with solid C favoured", "75 °C": "self-limited growth", "100 to 150 °C": "self-limited growth, with solid IrO2 favoured", "175 to 550 °C": "self-limited growth", "575 to 650 °C": "etching"}, "°C": [100, 150, 200, 250, 300, 350, 400], "Ir in a cycle": [1.7, 1.9, 2.1, 2.3, 2.2, 2.1, 2.2], "Ir from the precursor alone, with no sink for its carbon": [0, 0, 0, 0, 0, 0, 0], "Ir from the precursor alone, if its residues can form solids, and its carbon graphite, with no barrier": [0, 0, 0.013, 0, 0, 20], "where_the_layer_swings_from_cycle_to_cycle_so_that_the_last_ones'_mean_is_given": "75 °C", "C left in broken ligands by its first dose": [15, 15, 15, 15, 15, 15, 15], "at_50_°C_where_the_cycles_give_no_growth": {"left_on_each_nm2": {"O*": 13, "Ir(cyclo[CCHCHCHCH])(CH2CHCHCH2)*": 1.3, "cyclo[CCCHCH(O)CH]*": 0.75}, "most_limiting_step": "Ir(CH2CHCHCH2)(Cp)* + O* → Ir(CH2CHCHCH2)* + cyclo[CH(O)CHCHCHCH]*, in the dose and purge of Ir(CH2CHCHCH2)Cp. Its barrier on the bare face is 0.32 eV. Made ten times faster both ways, it raises the growth a few cycles later from 0.00013 to 0.0013, the most of 35 tried that pile up no residue. Over the last 20 of 200 more cycles the mean growth is 0.0013 with that haste, and 0.00013 without."}}, "optB88-vdW": {"outcomes": {"50 to 75 °C": "self-limited growth, with solid IrO2 favoured", "100 to 375 °C": "self-limited growth", "400 °C": "no growth of Ir", "425 to 650 °C": "etching"}, "°C": [100, 150, 200, 250, 300, 350, 400], "Ir in a cycle": [2.0, 1.8, 2.0, 2.1, 2.1, 2.0], "Ir from the precursor alone, with no sink for its carbon": [0, 0, 0, 0, 0, 0, 0.063], "Ir from the precursor alone, if its residues can form solids, and its carbon graphite, with no barrier": [0, 0, 0, 1.6, 2.5, 13, 240], "where_the_layer_swings_from_cycle_to_cycle_so_that_the_last_ones'_mean_is_given": "50 °C", "C left in broken ligands by its first dose": [15, 15, 15, 15, 15, 15, 15]}, "RPBE": {"outcomes": {"50 to 650 °C": "etching"}, "°C": [100, 150, 200, 250, 300, 350, 400], "Ir in a cycle": [-1500, -16000000, -15000000, -14000000, -12000000, -11000000, -10000000], "Ir from the precursor alone, with no sink for its carbon": [0, 0, 0, 0, 0, 0, 0], "Ir from the precursor alone, if its residues can form solids, and its carbon graphite, with no barrier": [0, 0, 0, 0, 0, 0, 0], "C left in broken ligands by its first dose": [0, 0, 0, 0.01, 0.024, 0.051, 0.097]}, "rev-vdW-DF2, if every adsorbate crowds every other": {"50 °C": "no growth of Ir, with solid IrO2 favoured", "75 °C": "no growth of Ir, with solid C favoured", "100 °C": "no growth of Ir, with solid IrO2 favoured", "125 to 150 °C": "no growth of Ir, with solid C favoured", "175 to 250 °C": "self-limited growth, with solid C favoured", "275 to 375 °C": "self-limited growth", "400 to 650 °C": "etching"}}, "one_simulated_cycle": {"about": "Cycle 3 of rev-vdW-DF2's simulation at 250 °C, on each nm². Only the largest amounts are given.", "doses": [{"dose": "Ir(CH2CHCHCH2)Cp", "gases_given_off_less_taken_up": {"H2O(g)": 5.6, "CO2(g)": 3.3, "Ir(CH2CHCHCH2)Cp(g)": -2.1, "H2(g)": 2.0, "CO(g)": 1.3}, "left_after_its_purge": {"CHCCHC*": 1.8, "CHC*": 1.8, "CHCHCCHC*": 0.34, "CHCHCCHCH*": 0.26}}, {"dose": "O3", "gases_given_off_less_taken_up": {"O2(g)": 25000000, "O3(g)": -17000000, "CO2(g)": 14, "H2O(g)": 3.8}, "left_after_its_purge": {"O*": 13}}]}, "simulated_window_up_to_400_°C": {"rev-vdW-DF2": "50 and 125 to 375 °C", "r²SCAN+rVV10": "75 and 175 to 400 °C", "optB88-vdW": "100 to 375 °C", "RPBE": "none", "agreement": "The functionals disagree on whether there is one.", "rev-vdW-DF2, if every adsorbate crowds every other": "275 to 375 °C", "rev-vdW-DF2, if the steps whose tops weren't found have no barrier": "75 to 375 °C", "what the precursor's own deposition leaves of each window if its carbon can also become graphite with no barrier": {"rev-vdW-DF2": "50 and 125 to 250 °C", "r²SCAN+rVV10": "75 and 175 to 300 °C", "optB88-vdW": "100 to 225 °C"}, "caveat": "Within rev-vdW-DF2's window, a long dose of the precursor by itself favours solid C. It might go on decomposing on that solid, which the model can't show, so a real window may end far lower.", "solids_within_a_cycle": "At 250 °C rev-vdW-DF2 favours solid C after Ir(CH2CHCHCH2)Cp, by 0.91 eV an atom; and IrO2 after O3, by 0.47 eV an atom. The model keeps such atoms on top, for another dose to remove, so a real film may be less pure, or that solid.", "self-limited growth, without the window's other conditions": {"rev-vdW-DF2": "50 to 375 °C", "r²SCAN+rVV10": "75 to 400 °C", "optB88-vdW": "50 to 375 °C", "RPBE": "none"}}}